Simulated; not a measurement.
{"formula": "CaLaYAg", "space_group": "P4mm", "property": "magnetic moments under pressure", "method": {"name": "r²SCAN, from cells of slightly less and more volume with the shape and atoms relaxed, at 0 K", "program": "dft", "known_error": "In our tests of r²SCAN on three strongly magnetic metals, the net moment's fall with pressure was within 12% of the measured one in two of them, but three times too small in YFe₂, and in 29 crystals whose d ln m/d ln V was 1 or more, another meta-GGA found no magnetic order in half, and typically differed by a factor of two in the rest."}, "notes": ["The remaining notes are on the crystal's structure and ground state.", "r²SCAN can give a metal moments that are too large, or that the real one lacks, and can choose the wrong order."], "caution": "The crystal's structure or ground state is in some doubt; see the notes after the results.", "structure": {"cell": {"a": 3.683, "c": 9.277}, "sites": [["Ca", "1a", 0, 0, 0], ["La", "1b", 0.5, 0.5, 0.3314], ["Y", "1a", 0, 0, 0.6129], ["Ag", "1b", 0.5, 0.5, 0.7913]], "relaxed_in": "r²SCAN", "starting_structure": "a calculated one from the Alexandria database"}, "values": {"log_moment_slope_with_log_volume": 0.5, "hydrostatic_bulk_modulus_GPa": 32.3}, "ground_state": {"method": "r²SCAN", "program": "dft", "energy_above_hull_meV_per_atom": 42, "magnetic_order": "ferrimagnetic", "kind_of_order_is_decided_in_this_method": false}, "notes_on_the_results": {"notes": ["With 2% less and more volume (steps of 0.02 in ln V), and the shape and atoms relaxed, in the same magnetic order, the pressure changes by +0.67 and −0.62 GPa, which is a bulk modulus of 32.3 GPa. Each 1% of volume changes a by 0.30% and c by 0.39%.", "The integral of the spin density's size, which is 0.37 μB per atom, changes by −1.12% when squeezed and by +0.88% when stretched, so d ln m/d ln V is 0.50. The net moment changes by +0.003 and −0.005 μB per formula unit.", "The remaining notes are on the crystal's structure and ground state.", "The magnetic order is undecided, since a rougher run with opposed spins, which are slight within the atomic spheres, ended near or below parallel spins and wasn't followed up.", "In its magnetic order, a distortion shifts atoms by up to 0.03 Å, which is averaged out in the structure that is given."]}, "run_times": {"this_property": ["r²SCAN relaxation in a fixed cell, 6 runs (16 atoms, 240 k-points, spin-polarised): from 3.8 min (1 step) to 9.7 min (3 steps) on 16 vCPUs (Intel Xeon), summing to 43 min."]}}